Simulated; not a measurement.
{"formula": "BaMnO3", "space_group": "P6_3cm", "property": "phonon spectrum", "method": {"name": "harmonic phonons by finite displacements in r²SCAN+U", "program": "The DFT code for the forces and phonopy 4.13 for the interpolation, with our own scripts for the force constants and sums", "known_error": "In our tests of r²SCAN on magnetic insulators, mostly with a U, the highest optical frequency at Γ, without any longitudinal shift, was typically 1% from the measured one and at worst 35% (17 crystals), and the entropy, which lacks the spins' part, up to 22% too low (4)."}, "notes": ["The force constants are from frozen waves at 4 distinct wavevectors, on a superlattice that is at least 9 Å across.", "Its magnetic state has less symmetry than its space group, as has any distortion that comes with it, which can split modes, and where it makes two kinds of one named point, the softer is listed.", "The LO–TO splitting is from Born charges and ε∞ found by perturbation theory with PBEsol+U, on the crystal as relaxed in PBEsol+U, with a U of 3.9 eV on Mn, so the longitudinal modes and the highest frequency are less sure than the rest.", "The optical frequencies at Γ are without the shift of the longitudinal modes.", "On a superlattice under 10 Å across the displacements may be off by 5% or more, since it has few of the long waves on which they rest.", "The sums over the modes are given whether or not the crystal survives to each temperature, and leave out anharmonicity, thermal expansion and the spins' part.", "An instability between the calculated wavevectors could be missed, as could a weak one to a uniform strain.", "The Debye temperature is that of a Debye spectrum with the same mean frequency, and can lie far from the usual one, which rests on the sound waves.", "The dispersion's lines are in the reciprocal axes of the conventional cell, and run from Γ up to the wave that doubles the primitive cell. A point with * is interpolated, which is least sure for the lowest branches, and can make a real mode imaginary. At ζ = 0 the longitudinal modes have their shift for that direction. On a superlattice under 10 Å across, a low mode with * can be off by half or more, as one was in our test of HfVGe. The moments make some equivalent directions unlike. Each line is only one of those, and its indices don't say which.", "The remaining notes are on the crystal's structure and ground state.", "In our tests on oxides, the gap in r²SCAN with a U missed measured ones by 0.5 eV on average, and was about as often too wide as too narrow.", "r²SCAN+U can choose the wrong magnetic order, or give one to a crystal that really has none."], "values": {"has_imaginary_modes": false, "highest_frequency_cm-1": 684, "optical_frequencies_at_gamma_cm-1": [23, 46, 55, 57, 57, 57, 57, 72, 83, 88, 97, 97, 97, 97, 115, 115, 137, 139, 139, 151, 151, 152, 152, 155, 155, 172, 178, 259, 259, 260, 260, 260, 260, 265, 289, 292, 340, 340, 358, 358, 361, 361, 384, 386, 392, 403, 403, 404, 404, 407, 407, 410, 410, 414, 414, 417, 417, 422, 422, 422, 422, 426, 426, 452, 453, 460, 538, 538, 545, 545, 546, 546, 556, 557, 560, 609, 609, 616, 618, 653, 656, 656, 656, 656, 663, 665, 669], "highest_longitudinal_frequency_at_gamma_cm-1": 676, "frequencies_at_zone_boundary_cm-1": {"M": [24, 26, 37, 50, 52, 55, 55, 56, 62, 69, 69, 80, 85, 94, 96, 97, 103, 103, 109, 109, 141, 142, 145, 151, 155, 162, 166, 172, 197, 198, 259, 259, 259, 260, 260, 260, 277, 281, 288, 344, 344, 346, 358, 360, 374, 385, 385, 391, 400, 402, 403, 405, 407, 408, 409, 412, 413, 414, 417, 418, 422, 422, 422, 423, 426, 426, 453, 455, 456, 534, 537, 538, 550, 551, 557, 557, 560, 570, 610, 613, 614, 619, 638, 638, 664, 665, 667, 682, 682, 683], "A": [54, 54, 54, 54, 70, 70, 85, 85, 85, 85, 102, 102, 102, 102, 105, 105, 107, 107, 160, 160, 160, 160, 173, 173, 173, 173, 175, 175, 175, 175, 216, 216, 242, 242, 246, 246, 314, 314, 315, 315, 320, 320, 400, 400, 400, 400, 403, 403, 403, 403, 410, 410, 410, 410, 431, 431, 431, 431, 433, 433, 433, 433, 455, 455, 455, 455, 557, 557, 557, 557, 565, 565, 565, 565, 580, 580, 582, 582, 589, 589, 589, 589, 607, 607, 609, 609, 614, 614, 650, 650], "L": [55, 55, 57, 57, 59, 59, 88, 88, 91, 91, 91, 91, 105, 105, 105, 105, 111, 111, 163, 163, 164, 164, 165, 165, 171, 171, 172, 172, 180, 180, 229, 229, 234, 234, 242, 242, 314, 314, 316, 316, 317, 317, 400, 400, 401, 401, 401, 401, 407, 407, 407, 407, 410, 410, 429, 429, 430, 430, 432, 432, 444, 444, 445, 445, 455, 455, 557, 557, 559, 559, 560, 560, 568, 568, 569, 569, 584, 584, 593, 593, 608, 608, 609, 609, 611, 611, 623, 623, 624, 624]}, "dispersion_cm-1": {"(ζ, 0, 0)": {"ζ = 0": [0, 0, 0, 23, 46, 55, 57, 57, 57, 57, 72, 83, 88, 97, 97, 97, 97, 115, 115, 137, 139, 151, 151, 152, 152, 155, 155, 172, 178, 212, 259, 259, 260, 260, 260, 260, 265, 289, 292, 340, 340, 358, 358, 361, 361, 384, 386, 392, 403, 404, 404, 406, 407, 409, 410, 410, 414, 414, 417, 417, 422, 422, 422, 423, 426, 427, 452, 453, 460, 538, 538, 545, 545, 546, 546, 556, 557, 559, 609, 616, 618, 653, 656, 656, 656, 656, 663, 665, 669, 676], "ζ = 1/4*": [15, 25, 29, 41, 50, 52, 54, 56, 62, 63, 70, 80, 85, 90, 96, 99, 100, 110, 114, 133, 138, 141, 143, 145, 159, 162, 169, 175, 178, 208, 259, 259, 260, 260, 260, 260, 269, 287, 290, 341, 346, 349, 351, 365, 369, 384, 386, 391, 402, 403, 404, 405, 406, 410, 410, 410, 413, 413, 418, 418, 422, 422, 422, 423, 426, 426, 452, 453, 458, 537, 537, 539, 542, 553, 557, 557, 558, 559, 610, 618, 618, 629, 636, 648, 664, 665, 668, 675, 676, 680], "ζ = 1/2": [24, 26, 37, 50, 52, 55, 55, 56, 62, 69, 69, 80, 85, 94, 96, 97, 103, 103, 109, 109, 141, 142, 145, 151, 155, 162, 166, 172, 197, 198, 259, 259, 259, 260, 260, 260, 277, 281, 288, 344, 344, 346, 358, 360, 374, 385, 385, 391, 400, 402, 403, 405, 407, 408, 409, 412, 413, 414, 417, 418, 422, 422, 422, 423, 426, 426, 453, 455, 456, 534, 537, 538, 550, 551, 557, 557, 560, 570, 610, 613, 614, 619, 638, 638, 664, 665, 667, 682, 682, 683]}, "(ζ, ζ, 0)": {"ζ = 0": [0, 0, 0, 23, 46, 55, 57, 57, 57, 57, 72, 83, 88, 97, 97, 97, 97, 115, 115, 137, 139, 151, 151, 152, 152, 155, 155, 172, 178, 212, 259, 259, 260, 260, 260, 260, 265, 289, 292, 340, 340, 358, 358, 361, 361, 384, 386, 392, 403, 404, 404, 406, 407, 409, 410, 410, 414, 414, 417, 417, 422, 422, 422, 423, 426, 427, 452, 453, 460, 538, 538, 545, 545, 546, 546, 556, 557, 559, 609, 616, 618, 653, 656, 656, 656, 656, 663, 665, 669, 676], "ζ = 1/3*": [26, 26, 35, 50, 50, 56, 59, 61, 61, 67, 68, 68, 96, 99, 99, 99, 100, 100, 115, 115, 115, 144, 146, 146, 157, 166, 166, 190, 190, 191, 259, 259, 259, 260, 260, 260, 279, 283, 283, 343, 343, 344, 365, 365, 367, 385, 385, 391, 401, 401, 402, 406, 407, 407, 409, 413, 413, 416, 416, 417, 421, 422, 422, 423, 426, 426, 454, 454, 455, 534, 535, 535, 556, 556, 558, 560, 560, 561, 611, 611, 611, 630, 630, 631, 665, 665, 667, 684, 684, 684], "ζ = 1/2": [24, 26, 37, 50, 52, 55, 55, 56, 62, 69, 69, 80, 85, 94, 96, 97, 103, 103, 109, 109, 141, 142, 145, 151, 155, 162, 166, 172, 197, 198, 259, 259, 259, 260, 260, 260, 277, 281, 288, 344, 344, 346, 358, 360, 374, 385, 385, 391, 400, 402, 403, 405, 407, 408, 409, 412, 413, 414, 417, 418, 422, 422, 422, 423, 426, 426, 453, 455, 456, 534, 537, 538, 550, 551, 557, 557, 560, 570, 610, 613, 614, 619, 638, 638, 664, 665, 667, 682, 682, 683]}, "(0, 0, ζ)": {"ζ = 0": [0, 0, 0, 23, 47, 57, 57, 57, 57, 72, 83, 86, 88, 97, 97, 97, 97, 115, 115, 137, 139, 139, 151, 151, 152, 152, 155, 155, 172, 178, 259, 259, 260, 260, 260, 260, 265, 289, 292, 340, 340, 358, 358, 361, 361, 384, 390, 403, 403, 404, 404, 407, 407, 410, 410, 414, 414, 417, 417, 422, 422, 422, 422, 426, 426, 452, 453, 460, 538, 538, 545, 545, 546, 546, 556, 557, 559, 609, 609, 616, 618, 618, 653, 656, 656, 656, 656, 663, 667, 669], "ζ = 1/4*": [30, 30, 55, 55, 56, 56, 59, 73, 88, 92, 95, 95, 95, 95, 110, 110, 131, 131, 139, 139, 148, 148, 148, 148, 166, 178, 179, 190, 196, 202, 224, 224, 232, 232, 233, 233, 252, 276, 280, 362, 362, 374, 374, 375, 375, 406, 406, 406, 408, 410, 410, 411, 411, 412, 420, 420, 424, 424, 425, 425, 430, 430, 445, 445, 445, 445, 484, 487, 541, 541, 547, 547, 547, 547, 578, 578, 585, 592, 592, 611, 614, 623, 629, 629, 630, 630, 643, 647, 653, 656], "ζ = 1/2": [54, 54, 54, 54, 70, 70, 85, 85, 85, 85, 102, 102, 102, 102, 105, 105, 107, 107, 160, 160, 160, 160, 173, 173, 173, 173, 175, 175, 175, 175, 216, 216, 242, 242, 246, 246, 314, 314, 315, 315, 320, 320, 400, 400, 400, 400, 403, 403, 403, 403, 410, 410, 410, 410, 431, 431, 431, 431, 433, 433, 433, 433, 455, 455, 455, 455, 557, 557, 557, 557, 565, 565, 565, 565, 580, 580, 582, 582, 589, 589, 589, 589, 607, 607, 609, 609, 614, 614, 650, 650]}}, "density_of_states": {"bin_width_cm-1": 40, "percent_of_modes": [1, 9, 10, 6, 6, 4, 6, 1, 2, 6, 19, 4, 0, 7, 6, 7, 4, 0]}, "mean_frequency_cm-1": 342, "mean_frequency_by_element_cm-1": {"Ba": 91, "Mn": 341, "O": 426}, "debye_temperature_of_the_mean_frequency_K": 656, "widest_gap_cm-1": 0, "zero_point_energy_meV_per_atom": 63.6, "vibrational_free_energy_meV_per_atom": {"50 K": 63, "100 K": 61, "200 K": 50, "298 K": 31, "600 K": -62, "1000 K": -241}, "vibrational_entropy_J_per_K_mol_atoms": {"50 K": 2.4, "100 K": 6.6, "200 K": 14.7, "298 K": 21.6, "600 K": 36.7, "1000 K": 48.9}, "isochoric_heat_capacity_J_per_K_mol_atoms": {"50 K": 4.1, "100 K": 8.4, "200 K": 15.4, "298 K": 19.3, "600 K": 23.2, "1000 K": 24.3}, "isochoric_specific_heat_at_298_K_J_per_g_K": 0.402, "mean_on_site_force_constant_N_per_m": {"Ba": 82, "Mn": 478, "O": 193}, "rms_displacement_along_one_axis_at_298_K_Å": {"Ba": 0.102, "Mn": 0.074, "O": 0.091}, "rms_displacement_along_one_axis_at_0_K_Å": {"Ba": 0.04, "Mn": 0.037, "O": 0.056}, "rms_displacement_by_axis_at_298_K_Å": {"Ba": {"c": 0.126, "perpendicular to c": 0.087}, "Mn": {"c": 0.075, "perpendicular to c": 0.073}, "O": {"c": 0.093, "perpendicular to c": 0.089}}}, "measured": ["The measured highest Raman-active phonon that isn't an LO mode is 661 cm⁻¹, at 10 K, by Raman scattering, on a polycrystal (Kamba et al., arXiv:1705.02143, 2017).", "A measured frequency includes anharmonicity, which a harmonic one leaves out, and a mode that the measurement doesn't see can lie higher.", "Measured on BaMnO3 (15R hexagonal perovskite, R-3m): Debye temperature 358 K (ceramic, calorimetric, relaxation calorimetry)."], "structure": {"cell": {"a": 9.906, "c": 4.868}, "sites": [["Ba", "6c", 0.3338, 0, 0], ["Mn", "2a", 0, 0, 0.1895], ["Mn", "4b", "1/3", "2/3", 0.2933], ["O", "6c", 0.1477, 0, 0.4375], ["O", "12d", 0.1856, 0.5188, 0.5448]], "relaxed_in": "r²SCAN+U (U = 1.7 eV on Mn)", "starting_structure": "a measured one from the Crystallography Open Database"}, "ground_state": {"method": "r²SCAN+U", "program": "dft", "energy_above_hull_meV_per_atom": 0, "magnetic_order": "antiferromagnetic"}, "notes_on_the_results": {"notes": ["The zone's boundary is listed only where a wave doubles the cell. The softest mode there has 41% of its kinetic energy on Mn, 37% on O and 22% on Ba, and moves the atoms mostly along c.", "The spectrum has no gap wider than 6 cm⁻¹.", "The forces are those of its calculated antiferromagnetic order at 0 K."]}, "run_times": {"this_property": ["r²SCAN+U single point, 137 runs (spin-polarised): from 41 s (30 atoms, 72 k-points) to 3.3 min (60 atoms, 36 k-points) on 16 vCPUs (AMD EPYC), summing to 4.3 h.", "PBEsol+U single point (30 atoms, 45 k-points, spin-polarised): 60 s on 4 vCPUs (AMD EPYC).", "PBEsol+U single point (30 atoms, 128 k-points, spin-polarised): 37 s on 16 vCPUs (AMD EPYC).", "PBEsol+U relaxation (30 atoms, 45 k-points, spin-polarised, 6 steps): 65 s on 16 vCPUs (AMD EPYC).", "PBEsol+U single point with band energies, 2 runs (30 atoms, 128 k-points, spin-polarised): 33 s (bands at 4 k-points) and 81 s (bands at 68 k-points) on 16 vCPUs (AMD EPYC).", "PBEsol+U DFPT permittivity and Born charges with their ground state (30 atoms, 54 k-points, 96-point k-mesh for the field's response in a reduced basis, spin-polarised): 11 min on 16 vCPUs (AMD EPYC).", "phonopy, phonon spectrum and thermal properties from given force constants (30 atoms): 8 s on 4 vCPUs (AMD EPYC).", "phonopy, phonon density of states from given force constants (30 atoms): 4 s on 4 vCPUs (AMD EPYC).", "phonopy, phonon dispersion from given force constants (30 atoms): 2 s on 4 vCPUs (AMD EPYC).", "Together these used 73 vCPU-hours."]}}